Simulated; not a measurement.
{"material": "amorphous SiO₂/largely crystalline HfO₂ with an oxide layer of 50% B and 50% Pa, at 3.6×10¹⁴ cations/cm²", "family": "thinner and thicker dipole layers between amorphous silica and largely crystalline hafnia", "design": {"dopant": "Pa", "codopant": "B", "share": 50, "cations": 4}, "added_cations_1e14_per_cm2": {"B": 1.81, "Pa": 1.81}, "method": "Learned potentials made this structure. NEP89 quenched the two films, and PET-MAD relaxed them, and then, with every mass set to 25 u, melted the middle of the stack at 5000 K, held it at 3200 K for 4.5 ps, cooled it to 1400 K in 9 ps and then to 100 K, and relaxed it. r²SCAN at 500 eV (PAW, Γ point, dipole correction) then relaxed it for up to 12 steps, towards 0.12 eV/Å. Atoms tagged 0 stayed where the potentials put them, and those tagged 2 moved as one body. The undoped stacks' and crystalline oxides' values were calculated beforehand in the DFT code, with the same PAW files. A threshold shift is the vacuum step of a blank, which is the same stack with a layer of HfO₂, less this stack's. The blank's layer has as many cations as this one. What HSE06 adds to the blank is taken from a blank with eight. No cell was tested for whether bonds still join the silica to the hafnia.", "check_against_measurements": "At this dose the method failed its check. With La, Al and Y, mean shifts from the blank were 0.165 V off, where predicting no shift gives 0.166, though the three came out in the measured order. From the stack with no layer, which wasn't the check's zero, they were 0.05 V off. The measured values were interpolated or scaled from other doses, and the other elements and quantities are unchecked at this one. No measured shift was compared for B. No measured shift was compared for Pa.", "limits": "There is no silicon channel, gate metal or fixed charge, and the layer was put at the interface by hand. The potentials have no explicit long-range electrostatics. PET-MAD's energies favour large dipoles more than r²SCAN's do, so it probably exaggerates differences between layers. The slab's free faces can set its gap. The melt's height is fixed by an assumed volume for each oxide, which the added thickness mostly repeats.", "note": "This is one small glass. Its step scatters from glass to glass by 0.6 to 1.2 V, depending on the layer, so only the mean of many is a prediction. A state's shares are as the DFT code divides it among the atoms, and another division would give other shares.", "zero_of_the_shifts": "The blank only adds HfO₂ to HfO₂, which should shift nothing, yet its vacuum step lies 0.21 ± 0.05 V from that of the stack with no layer, for an unknown cause. So the zero of these shifts is unsure by about that much, and those from the blank were mostly more negative than the measured ones.", "threshold_shift_of_all_cells_V": {"mean": -0.231, "standard_error": 0.065, "cells": 126, "mean_from_the_stack_with_no_layer": -0.014}, "r2SCAN": {"vacuum_step_hafnia_less_silica_eV": -0.771, "slab_gap_eV": 2.784, "highest_filled_state_shares": {"O": 0.94, "Si": 0.0, "Hf": 0.06, "Pa": 0.01, "B": 0.0}, "lowest_empty_state_shares": {"O": 0.08, "Si": 0.0, "Hf": 0.0, "Pa": 0.91, "B": 0.0}, "threshold_shift_V": 0.079, "largest_force_left_eV_per_angstrom": 0.069, "dopants": {"B": {"effective_coordination_number": 2.96, "oxygen_bond_angstrom": 1.379, "share_of_its_oxygens_on_Si": 0.5, "share_of_its_oxygens_on_Hf": 0.33}, "Pa": {"effective_coordination_number": 3.71, "oxygen_bond_angstrom": 2.08, "share_of_its_oxygens_on_Si": 0.14, "share_of_its_oxygens_on_Hf": 0.71}}, "Si_O_Si_bridges": 44, "oxygens_on_one_Si": 8, "O_O_bonds": 0}, "structure_from_the_learned_potentials": {"cell_angstrom": [10.5, 10.5, 28.0], "elements": "O Si O O Si O O O O O O O Si Si O O Si Si O O Si O O O O O O Si Si O Si Si O Si Si Si O Si O O O Si Si O O O O O Si Si O O Si Si O O O O O O Si O O O O Si O O O O Si O O O O Hf O O Hf O O O O O O O Hf O O O O O O Hf O O O O Hf O O O Hf Hf O O Hf Hf O O O O O O O O Hf O Hf O Hf Hf O Hf O Hf O Hf O Hf Hf O Hf O O Hf O Hf Hf O O Hf O Hf O O Pa Pa O O O O O O B B", "tags": "111010100010011100000100100111111011000101011111000100100001010010110010122222112211112221212122112212111122211111121222122221212111212122211211111111111111", "positions_angstrom": [[3.032, 4.717, 10.791], [1.765, 7.449, 11.827], [10.42, 1.477, 10.619], [10.174, 3.996, 5.327], [5.253, 2.349, 11.208], [6.128, 1.006, 5.804], [4.191, 2.618, 10.021], [4.032, 7.667, 8.428], [0.287, 7.834, 7.642], [8.171, 8.088, 7.992], [6.006, 1.123, 10.481], [9.475, 1.37, 5.718], [5.433, 10.312, 6.699], [3.128, 3.699, 9.515], [9.858, 8.701, 9.961], [8.83, 10.303, 11.796], [9.619, 8.668, 8.392], [2.504, 10.096, 6.96], [2.319, 4.42, 5.705], [2.261, 8.677, 6.158], [0.765, 8.012, 6.098], [6.947, 6.845, 10.108], [1.303, 0.606, 6.588], [10.314, 9.224, 5.487], [8.593, 7.583, 11.954], [5.412, 8.695, 6.381], [7.575, 3.194, 5.628], [2.276, 4.453, 12.263], [3.815, 9.465, 12.387], [3.07, 3.737, 13.462], [7.448, 6.481, 11.624], [8.85, 1.237, 10.884], [10.079, 4.093, 9.93], [4.936, 7.294, 7.124], [6.04, 7.989, 13.776], [0.575, 2.94, 10.485], [6.409, 2.52, 7.931], [6.594, 1.3, 8.992], [6.242, 6.45, 7.571], [1.747, 2.864, 9.379], [8.523, 5.543, 8.55], [9.518, 8.801, 11.519], [10.264, 0.127, 6.372], [8.166, 1.162, 9.425], [1.066, 3.412, 11.933], [2.908, 8.136, 12.747], [6.299, 6.76, 12.734], [5.306, 9.209, 12.958], [9.132, 2.937, 6.035], [0.816, 5.0, 5.959], [6.099, 10.469, 8.182], [2.106, 7.65, 10.251], [6.217, 2.586, 6.306], [9.75, 4.507, 8.424], [1.592, 5.963, 12.427], [9.269, 3.171, 7.639], [0.504, 5.069, 7.557], [4.152, 6.164, 6.247], [0.719, 6.55, 5.394], [3.89, 9.434, 10.736], [3.755, 4.588, 6.478], [7.456, 8.723, 14.208], [2.544, 9.824, 8.552], [3.454, 4.271, 8.042], [0.464, 8.446, 12.252], [7.463, 6.754, 8.564], [4.873, 1.906, 12.666], [6.234, 3.654, 11.232], [3.888, 0.28, 6.558], [4.923, 3.544, 5.979], [3.188, 8.636, 9.478], [9.679, 10.195, 7.834], [8.538, 10.283, 16.556], [2.725, 2.533, 20.653], [10.499, 2.524, 20.848], [4.129, 7.774, 21.143], [2.757, 0.776, 22.604], [8.009, 0.776, 22.605], [7.973, 3.901, 15.624], [1.885, 1.573, 15.363], [10.493, 6.021, 20.852], [8.003, 4.275, 22.619], [1.567, 4.252, 18.275], [3.89, 0.778, 19.014], [7.092, 3.902, 17.688], [9.965, 7.281, 15.102], [9.376, 4.271, 21.144], [2.753, 4.273, 22.614], [0.318, 0.77, 22.663], [5.304, 7.604, 15.129], [2.716, 6.019, 20.656], [6.068, 4.295, 15.4], [7.966, 6.019, 20.658], [5.154, 4.473, 17.156], [7.976, 2.535, 20.658], [10.5, 9.519, 20.844], [3.645, 9.538, 17.005], [8.706, 7.834, 18.842], [1.467, 2.524, 22.236], [8.006, 7.772, 22.609], [1.354, 7.663, 18.531], [5.564, 7.779, 22.673], [0.344, 1.063, 16.443], [7.948, 9.71, 18.408], [10.119, 10.47, 14.561], [6.15, 9.244, 17.601], [4.129, 4.275, 21.143], [6.718, 2.527, 22.24], [5.246, 9.524, 20.852], [8.066, 4.974, 11.721], [9.364, 2.551, 16.775], [8.294, 2.539, 11.713], [3.731, 5.932, 16.984], [4.082, 4.301, 19.06], [2.327, 7.61, 15.471], [0.314, 7.772, 22.668], [3.627, 1.814, 14.244], [5.569, 0.775, 22.666], [9.381, 7.77, 21.14], [5.562, 4.275, 22.672], [4.803, 7.746, 17.06], [4.135, 0.777, 21.14], [2.754, 7.772, 22.611], [6.713, 6.024, 22.244], [5.25, 2.528, 20.851], [8.331, 2.5, 18.542], [5.242, 6.027, 20.857], [2.256, 9.444, 18.463], [2.724, 9.522, 20.655], [2.451, 6.022, 18.58], [8.044, 5.957, 18.461], [8.852, 5.755, 16.632], [1.466, 9.52, 22.236], [1.437, 1.113, 18.174], [7.976, 9.522, 20.656], [2.705, 2.663, 18.552], [0.312, 4.271, 22.67], [9.386, 0.771, 21.138], [6.716, 9.524, 22.238], [4.145, 2.624, 17.054], [9.243, 0.714, 19.033], [1.462, 6.019, 22.24], [0.853, 9.619, 16.826], [5.051, 0.602, 17.314], [8.983, 5.156, 14.444], [9.145, 4.322, 19.1], [7.849, 0.196, 14.602], [1.025, 8.748, 14.829], [7.957, 2.174, 14.52], [3.038, 0.118, 13.232], [6.782, 1.151, 18.23], [3.865, 7.784, 18.977], [5.23, 0.919, 15.307], [6.177, 6.323, 17.81], [9.321, 6.125, 15.349], [7.552, 3.72, 11.566]]}, "structure_after_r2SCAN": {"cell_angstrom": [10.5, 10.5, 28.0], "elements": "O Si O O Si O O O O O O O Si Si O O Si Si O O Si O O O O O O Si Si O Si Si O Si Si Si O Si O O O Si Si O O O O O Si Si O O Si Si O O O O O O Si O O O O Si O O O O Si O O O O Hf O O Hf O O O O O O O Hf O O O O O O Hf O O O O Hf O O O Hf Hf O O Hf Hf O O O O O O O O Hf O Hf O Hf Hf O Hf O Hf O Hf O Hf Hf O Hf O O Hf O Hf Hf O O Hf O Hf O O Pa Pa O O O O O O B B", "tags": "111010100010011100000100100111111011000101011111000100100001010010110010122222112211112221212122112212111122211111121222122221212111212122211211111111111111", "positions_angstrom": [[3.035, 4.808, 10.762], [1.814, 7.635, 11.861], [10.431, 1.569, 10.681], [10.174, 3.996, 5.327], [5.285, 2.479, 11.092], [6.128, 1.006, 5.804], [4.166, 2.662, 9.964], [4.032, 7.667, 8.428], [0.287, 7.834, 7.642], [8.171, 8.088, 7.992], [5.982, 1.16, 10.474], [9.475, 1.37, 5.718], [5.433, 10.312, 6.699], [3.104, 3.759, 9.513], [9.893, 8.733, 9.946], [8.831, 10.361, 11.724], [9.619, 8.668, 8.392], [2.504, 10.096, 6.96], [2.319, 4.42, 5.705], [2.261, 8.677, 6.158], [0.765, 8.012, 6.098], [7.004, 6.867, 10.126], [1.303, 0.606, 6.588], [10.314, 9.224, 5.487], [8.758, 7.597, 11.931], [5.412, 8.695, 6.381], [7.575, 3.194, 5.628], [2.273, 4.646, 12.236], [3.871, 9.661, 12.286], [3.094, 4.009, 13.454], [7.524, 6.585, 11.654], [8.859, 1.293, 10.858], [10.03, 4.129, 9.955], [4.936, 7.294, 7.124], [6.213, 8.423, 13.649], [0.573, 3.034, 10.534], [6.409, 2.52, 7.931], [6.594, 1.3, 8.992], [6.242, 6.45, 7.571], [1.715, 2.946, 9.407], [8.523, 5.543, 8.55], [9.578, 8.886, 11.501], [10.264, 0.127, 6.372], [8.171, 1.208, 9.411], [1.077, 3.566, 11.957], [2.99, 8.337, 12.723], [6.43, 7.095, 12.728], [5.401, 9.54, 12.773], [9.132, 2.937, 6.035], [0.816, 5.0, 5.959], [6.099, 10.469, 8.182], [2.143, 7.718, 10.274], [6.217, 2.586, 6.306], [9.75, 4.507, 8.424], [1.624, 6.145, 12.423], [9.269, 3.171, 7.639], [0.504, 5.069, 7.557], [4.152, 6.164, 6.247], [0.719, 6.55, 5.394], [3.938, 9.525, 10.649], [3.755, 4.588, 6.478], [7.57, 9.274, 14.052], [2.544, 9.824, 8.552], [3.454, 4.271, 8.042], [0.55, 8.69, 12.216], [7.463, 6.754, 8.564], [4.919, 2.236, 12.59], [6.33, 3.726, 10.931], [3.888, 0.28, 6.558], [4.923, 3.544, 5.979], [3.211, 8.662, 9.465], [9.679, 10.195, 7.834], [8.579, 11.158, 16.338], [2.723, 3.379, 20.37], [10.497, 3.371, 20.565], [4.127, 8.621, 20.86], [2.755, 1.622, 22.321], [8.007, 1.623, 22.322], [8.049, 4.649, 15.368], [1.837, 1.765, 15.098], [10.491, 6.868, 20.569], [8.001, 5.122, 22.336], [1.552, 5.019, 18.004], [3.941, 1.711, 18.792], [7.074, 4.624, 17.354], [10.36, 7.901, 14.952], [9.374, 5.118, 20.861], [2.751, 5.12, 22.331], [0.316, 1.616, 22.38], [5.443, 8.116, 14.987], [2.714, 6.865, 20.373], [6.164, 5.11, 15.07], [7.964, 6.865, 20.375], [5.168, 5.281, 16.78], [7.974, 3.381, 20.375], [10.497, 10.366, 20.561], [3.666, 10.448, 16.902], [8.684, 8.656, 18.579], [1.464, 3.37, 21.953], [8.004, 8.619, 22.326], [1.325, 8.389, 18.342], [5.562, 8.625, 22.39], [0.215, 1.712, 16.328], [7.929, 10.526, 18.174], [10.048, 11.034, 14.337], [6.176, 10.011, 17.296], [4.127, 5.122, 20.86], [6.716, 3.374, 21.957], [5.243, 10.37, 20.568], [8.006, 5.025, 11.866], [9.411, 3.369, 16.542], [8.252, 2.561, 11.732], [3.691, 6.692, 16.696], [4.087, 5.088, 18.743], [2.688, 8.729, 15.465], [0.312, 8.619, 22.385], [3.641, 2.134, 14.146], [5.567, 1.622, 22.383], [9.379, 8.617, 20.857], [5.56, 5.122, 22.389], [4.677, 8.564, 16.754], [4.133, 1.624, 20.856], [2.752, 8.618, 22.328], [6.711, 6.871, 21.96], [5.248, 3.374, 20.568], [8.334, 3.332, 18.287], [5.24, 6.873, 20.574], [2.207, 10.162, 18.258], [2.721, 10.369, 20.372], [2.443, 6.761, 18.305], [7.995, 6.804, 18.173], [8.819, 6.622, 16.352], [1.463, 10.366, 21.953], [1.454, 1.903, 17.898], [7.973, 10.369, 20.373], [2.74, 3.457, 18.264], [0.309, 5.117, 22.387], [9.384, 1.618, 20.855], [6.714, 10.37, 21.955], [4.141, 3.356, 16.677], [9.296, 1.541, 18.727], [1.46, 6.866, 21.957], [0.74, 10.289, 16.693], [5.106, 1.39, 17.162], [9.266, 5.818, 14.281], [9.095, 5.17, 18.813], [7.808, 0.823, 14.373], [1.195, 9.601, 14.674], [7.915, 2.792, 14.443], [3.095, 0.354, 13.09], [6.802, 1.904, 18.125], [3.828, 8.592, 18.695], [5.356, 1.436, 15.119], [6.114, 7.077, 17.549], [9.545, 6.84, 15.155], [7.555, 3.784, 11.514]]}, "run_times": ["melt and quench of 2 cells with the learned potential PET-MAD, 64 runs (156 atoms): 2,902 to 4,770 s each on 4 vCPUs (AMD EPYC).", "r²SCAN relaxation, 127 runs (156 atoms): 248 to 3,036 s each on 16 vCPUs (AMD EPYC, Intel Xeon).", "HSE06 single point, 4 runs (156 atoms): 382 to 562 s each on 16 vCPUs (AMD EPYC)."]}